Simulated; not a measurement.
{"series": "Ions by the loss of Br from TiClBrₙ, in the gas", "what_changes": "the number of Br ligands, n", "about": "These values are gathered from the members' own records, and the series may have further members that aren't given here. A pair of members is compared in the methods that have both. The methods disagree on it if two put it in opposite orders, each by more than any stated margin, and it's otherwise too close to tell if one is within that margin. Signs are counted likewise. A percentage is null where the mean size is within the margin. Agreement between methods doesn't show that they're right.", "quantities": [{"quantity": "the threshold at 0 K of dissociative attachment, with the electron on what is lost, in eV", "methods_and_checks": ["A threshold is the least energy that an electron has to bring for the parts at rest, with no barrier or resonance calculated, and a negative one means that the step gives out energy. Single points in PySCF, in a triple-zeta basis with diffuse functions (quadruple zeta for CCSD(T)), on ωB97X-D3(BJ) structures, with a shared spin–orbit shift and, unless the value is vertical, zero-point energy. A member may never have been made. Each ion has the lowest form that any start reached. Other isomers weren't searched for, and may lie lower. Thresholds of attachment aren't checked against measurements."], "members": [{"member": "e⁻ + TiClBr → TiCl + Br⁻", "ωB97M-V": 1.06, "PBE0-D3(BJ)": 1.04, "r²SCAN-D4": 1.04, "B2GP-PLYP-D3(BJ)": 1.2, "CCSD(T)": 1.23}, {"member": "e⁻ + TiClBr2 → TiClBr + Br⁻", "ωB97M-V": 0.36, "PBE0-D3(BJ)": 0.52, "r²SCAN-D4": 0.71, "B2GP-PLYP-D3(BJ)": 0.59, "CCSD(T)": 0.59}, {"member": "e⁻ + TiClBr3 → TiClBr2 + Br⁻", "note": "ωB97M-V is 0.46 eV from CCSD(T) for this value, so the main value is unsure. CCSD(T) is unsure, since its triples move it by 0.73 eV for this value.", "ωB97M-V": -0.39, "PBE0-D3(BJ)": -0.11, "r²SCAN-D4": 0.19, "B2GP-PLYP-D3(BJ)": 0.27, "CCSD(T)": 0.07}], "agreement": {"margin": 0.05, "all methods": {"on_each_member's_sign": {"agree": 2, "disagree": 1}, "on_each_pair's_order": {"agree": 3, "disagree": 0}}, "PBE0-D3(BJ) against ωB97M-V": {"on_each_member's_sign": {"agree": 3, "disagree": 0}, "on_each_pair's_order": {"agree": 3, "disagree": 0}, "mean_difference": 0.14, "mean_absolute_difference_as_percent_of_the_mean_size": 25.4, "mean_absolute_difference_in_changes_between_members_as_percent_of_their_mean_size": 20.7}, "r²SCAN-D4 against ωB97M-V": {"on_each_member's_sign": {"agree": 2, "disagree": 1}, "on_each_pair's_order": {"agree": 3, "disagree": 0}, "mean_difference": 0.303, "mean_absolute_difference_as_percent_of_the_mean_size": 52.5, "mean_absolute_difference_in_changes_between_members_as_percent_of_their_mean_size": 41.4}, "B2GP-PLYP-D3(BJ) against ωB97M-V": {"on_each_member's_sign": {"agree": 2, "disagree": 1}, "on_each_pair's_order": {"agree": 3, "disagree": 0}, "mean_difference": 0.343, "mean_absolute_difference_as_percent_of_the_mean_size": 56.9, "mean_absolute_difference_in_changes_between_members_as_percent_of_their_mean_size": 35.9}, "CCSD(T) against ωB97M-V": {"on_each_member's_sign": {"agree": 2, "disagree": 1}, "on_each_pair's_order": {"agree": 3, "disagree": 0}, "mean_difference": 0.287, "mean_absolute_difference_as_percent_of_the_mean_size": 47.5, "mean_absolute_difference_in_changes_between_members_as_percent_of_their_mean_size": 20.0}}}, {"quantity": "the threshold at 0 K of dissociative ionisation, in eV", "methods_and_checks": ["A threshold is the least energy that an electron has to bring for the parts at rest, with no barrier or resonance calculated, and a negative one means that the step gives out energy. Single points in PySCF, in a triple-zeta basis with diffuse functions (quadruple zeta for CCSD(T)), on ωB97X-D3(BJ) structures, with a shared spin–orbit shift and, unless the value is vertical, zero-point energy. A member may never have been made. Each ion has the lowest form that any start reached. Other isomers weren't searched for, and may lie lower. The check that follows covers only the members that are marked as within it. On 16 measured thresholds of dissociative ionisation (of halomethanes, three hydrides and three carbonyls), ωB97M-V is off by a mean of 0.25 eV (2.1%), which passes the limit of 3% that was set beforehand, as do its trends."], "members": [{"member": "e⁻ + TiClBr → TiCl⁺ + Br + 2 e⁻", "ωB97M-V": 11.2, "PBE0-D3(BJ)": 11.36, "r²SCAN-D4": 11.54, "B2GP-PLYP-D3(BJ)": 11.4, "CCSD(T)": 11.5}, {"member": "e⁻ + TiClBr2 → TiClBr⁺ + Br + 2 e⁻", "ωB97M-V": 11.71, "PBE0-D3(BJ)": 11.8, "r²SCAN-D4": 11.9, "B2GP-PLYP-D3(BJ)": 11.85, "CCSD(T)": 11.89}, {"member": "e⁻ + TiClBr3 → TiClBr2⁺ + Br + 2 e⁻", "ωB97M-V": 11.86, "PBE0-D3(BJ)": 11.93, "r²SCAN-D4": 11.99, "B2GP-PLYP-D3(BJ)": 11.95, "CCSD(T)": 11.94}], "agreement": {"margin": 0.05, "all methods": {"on_each_member's_sign": {"agree": 3, "disagree": 0}, "on_each_pair's_order": {"agree": 2, "disagree": 0, "too_close_to_tell": 1}}, "PBE0-D3(BJ) against ωB97M-V": {"on_each_member's_sign": {"agree": 3, "disagree": 0}, "on_each_pair's_order": {"agree": 3, "disagree": 0}, "mean_difference": 0.107, "mean_absolute_difference_as_percent_of_the_mean_size": 0.9, "mean_absolute_difference_in_changes_between_members_as_percent_of_their_mean_size": 13.6}, "r²SCAN-D4 against ωB97M-V": {"on_each_member's_sign": {"agree": 3, "disagree": 0}, "on_each_pair's_order": {"agree": 3, "disagree": 0}, "mean_difference": 0.22, "mean_absolute_difference_as_percent_of_the_mean_size": 1.9, "mean_absolute_difference_in_changes_between_members_as_percent_of_their_mean_size": 31.8}, "B2GP-PLYP-D3(BJ) against ωB97M-V": {"on_each_member's_sign": {"agree": 3, "disagree": 0}, "on_each_pair's_order": {"agree": 3, "disagree": 0}, "mean_difference": 0.143, "mean_absolute_difference_as_percent_of_the_mean_size": 1.2, "mean_absolute_difference_in_changes_between_members_as_percent_of_their_mean_size": 16.7}, "CCSD(T) against ωB97M-V": {"on_each_member's_sign": {"agree": 3, "disagree": 0}, "on_each_pair's_order": {"agree": 2, "disagree": 0, "too_close_to_tell": 1}, "mean_difference": 0.187, "mean_absolute_difference_as_percent_of_the_mean_size": 1.6, "mean_absolute_difference_in_changes_between_members_as_percent_of_their_mean_size": 33.3}}}, {"quantity": "the threshold at 0 K of dissociative attachment, with the electron on what remains, in eV", "methods_and_checks": ["A threshold is the least energy that an electron has to bring for the parts at rest, with no barrier or resonance calculated, and a negative one means that the step gives out energy. Single points in PySCF, in a triple-zeta basis with diffuse functions (quadruple zeta for CCSD(T)), on ωB97X-D3(BJ) structures, with a shared spin–orbit shift and, unless the value is vertical, zero-point energy. A member may never have been made. Each ion has the lowest form that any start reached. Other isomers weren't searched for, and may lie lower. Thresholds of attachment aren't checked against measurements."], "members": [{"member": "e⁻ + TiClBr → TiCl⁻ + Br", "ωB97M-V": 3.13, "PBE0-D3(BJ)": 3.33, "r²SCAN-D4": 3.48, "B2GP-PLYP-D3(BJ)": 3.31, "CCSD(T)": 3.21}, {"member": "e⁻ + TiClBr2 → TiClBr⁻ + Br", "note": "The methods disagree on the spin of TiClBr⁻: in CCSD(T) the doublet, at the neutral's structure, is 0.15 eV below the relaxed quartet that is given, in electronic energy. The methods disagree on the spin of TiClBr⁻: the doublet is lower in ωB97M-V, by up to 0.13 eV. The relaxed TiClBr⁻ is taken as the quartet in every method. ωB97M-V is 0.35 eV from CCSD(T) for this value, so the main value is unsure.", "ωB97M-V": 2.27, "PBE0-D3(BJ)": 2.37, "r²SCAN-D4": 2.58, "B2GP-PLYP-D3(BJ)": 2.55, "CCSD(T)": 2.62}, {"member": "e⁻ + TiClBr3 → TiClBr2⁻ + Br", "note": "ωB97M-V is 0.73 eV from CCSD(T) for this value, so the main value is unsure. CCSD(T) is unsure, since its triples move it by 1.13 eV for this value.", "ωB97M-V": 0.47, "PBE0-D3(BJ)": 0.95, "r²SCAN-D4": 1.53, "B2GP-PLYP-D3(BJ)": 1.36, "CCSD(T)": 1.2}], "agreement": {"margin": 0.05, "all methods": {"on_each_member's_sign": {"agree": 3, "disagree": 0}, "on_each_pair's_order": {"agree": 3, "disagree": 0}}, "PBE0-D3(BJ) against ωB97M-V": {"on_each_member's_sign": {"agree": 3, "disagree": 0}, "on_each_pair's_order": {"agree": 3, "disagree": 0}, "mean_difference": 0.26, "mean_absolute_difference_as_percent_of_the_mean_size": 13.3, "mean_absolute_difference_in_changes_between_members_as_percent_of_their_mean_size": 14.3}, "r²SCAN-D4 against ωB97M-V": {"on_each_member's_sign": {"agree": 3, "disagree": 0}, "on_each_pair's_order": {"agree": 3, "disagree": 0}, "mean_difference": 0.573, "mean_absolute_difference_as_percent_of_the_mean_size": 29.3, "mean_absolute_difference_in_changes_between_members_as_percent_of_their_mean_size": 28.2}, "B2GP-PLYP-D3(BJ) against ωB97M-V": {"on_each_member's_sign": {"agree": 3, "disagree": 0}, "on_each_pair's_order": {"agree": 3, "disagree": 0}, "mean_difference": 0.45, "mean_absolute_difference_as_percent_of_the_mean_size": 23.0, "mean_absolute_difference_in_changes_between_members_as_percent_of_their_mean_size": 26.7}, "CCSD(T) against ωB97M-V": {"on_each_member's_sign": {"agree": 3, "disagree": 0}, "on_each_pair's_order": {"agree": 3, "disagree": 0}, "mean_difference": 0.387, "mean_absolute_difference_as_percent_of_the_mean_size": 19.8, "mean_absolute_difference_in_changes_between_members_as_percent_of_their_mean_size": 24.4}}}]}